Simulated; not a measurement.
{"formula": "Cs3AgS2", "space_group": "R-3c", "property": "refractive index and optical absorption", "method": {"name": "r²SCAN+rVV10 by independent particles, moved to HSE06's gap, without excitons, local fields, phonons or spin–orbit coupling", "program": "dft", "known_error": "In our tests on 54 crystals with direct gaps over 1.2 eV, it missed the refractive index measured below the gap by 3% on average, while Abbe numbers were about a quarter too high, and absorption near the edge was often only half the measured."}, "notes": ["The onsets share the error of HSE06's gap. In our tests on 80 compounds of Cu or Ag, HSE06 missed the measured gap by 0.35 eV on average, and was usually too narrow.", "The remaining notes are on the crystal's structure and ground state.", "r²SCAN+rVV10 puts Cu's and Ag's filled d levels too high, so such a compound's gap is typically 0.6 to 1.1 eV too narrow, and can close."], "structure": {"cell": {"a": 9.363, "c": 18.76}, "sites": [["Cs", "18e", 0.2769, 0, 0.25], ["Ag", "6b", 0, 0, 0], ["S", "12c", 0, 0, 0.1246]], "relaxed_in": "r²SCAN+rVV10", "starting_structure": "a calculated one, made by putting other elements into a structure from the Materials Project or the Crystallography Open Database and relaxing it with the learned potential PET-OMat"}, "values": {"refractive_index_at_long_wavelengths": 1.92, "electronic_permittivity": 3.68, "refractive_index_at_589_nm": 2.0, "refractive_index_at_589_nm_by_polarisation": {"across c": 1.94, "along c": 2.12}, "birefringence_at_long_wavelengths": 0.149, "birefringence_at_589_nm": 0.182, "abbe_number": 15, "onset_of_direct_absorption_at_1_per_μm_eV": 3.78, "onset_above_band_gap_eV": 0.67, "onset_of_direct_absorption_at_10_per_μm_eV": 4.06, "direct_absorption_at_589_nm_per_μm": 0, "efficiency_of_an_ideal_solar_cell_0.5_μm_thick_by_direct_absorption_percent": 0.6}, "ground_state": {"method": "r²SCAN+rVV10", "program": "dft", "energy_above_hull_meV_per_atom": 0, "magnetic_order": "none"}, "notes_on_the_results": {"notes": ["Every transition is moved up by 0.65 eV, which makes the least direct gap 3.11 eV, as in HSE06. That is also its band gap.", "The transition across r²SCAN+rVV10's least direct gap, at Γ, is forbidden or nearly so: its Kane energy 2|p|²/m is under 0.01 eV. The first transition at that point whose mean Kane energy is 1 eV or more lies 0.77 eV higher.", "Direct absorption that is under 1 per μm, but can still matter in a thick piece, begins at the least direct gap of 3.11 eV.", "The polarisations' onsets lie close together: their spread, from where one reaches 1 per μm to where all do, is 0.04 eV.", "Up to 10 eV, the mean ε₂, smoothed by 0.1 eV, has peaks of 4.5 at 4.5 eV, 6.3 at 5.6 eV, 2.9 at 7.4 eV and 2.0 at 9.4 eV.", "Sunlight (AM1.5G) offers 1.3 mA/cm² above the band gap of 3.11 eV, of which a film 500 nm thick on a mirror, with no reflection at its front, absorbs 0.2. With only the radiative loss of a perfect absorber with that gap, a film's efficiency would be 0.6%."]}, "run_times": {"this_property": ["HSE06 single point with band energies (12 atoms, 3×3×3 k-mesh, bands at 3 k-points): 28 s on 16 vCPUs (AMD EPYC).", "r²SCAN+rVV10 single point with independent-particle optics (12 atoms, 50 k-points, 138 bands, k·p interpolation between the k-points): 32 s on 4 vCPUs (AMD EPYC).", "r²SCAN+rVV10 single point with independent-particle optics (12 atoms, 50 k-points, 1 k-point for the optics, 27 empty bands): 19 s on 4 vCPUs (AMD EPYC).", "Together these used 11 vCPU-minutes."]}}